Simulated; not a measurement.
{"formula": "BiNiO3", "space_group": "P-1", "property": "phonon spectrum", "method": {"name": "harmonic phonons by finite displacements in r²SCAN+U", "program": "The DFT code for the forces and phonopy 4.13 for the interpolation, with our own scripts for the force constants and sums", "known_error": "In our tests of r²SCAN on magnetic insulators, mostly with a U, the highest optical frequency at Γ, without any longitudinal shift, was typically 1% from the measured one and at worst 35% (17 crystals), and the entropy, which lacks the spins' part, up to 22% too low (4)."}, "notes": ["The force constants are from frozen waves at 8 distinct wavevectors, on a superlattice that is at least 10 Å across.", "The LO–TO splitting is from Born charges and ε∞ found by perturbation theory with PBEsol+U, on the crystal as relaxed in PBEsol+U, with a U of 6.2 eV on Ni, so the longitudinal modes and the highest frequency are less sure than the rest.", "The optical frequencies at Γ are without the shift of the longitudinal modes.", "The sums over the modes are given whether or not the crystal survives to each temperature, and leave out anharmonicity, thermal expansion and the spins' part.", "The forces are those of its calculated ferrimagnetic order at 0 K.", "An instability between the calculated wavevectors could be missed, as could a weak one to a uniform strain.", "The Debye temperature is that of a Debye spectrum with the same mean frequency, and can lie far from the usual one, which rests on the sound waves.", "The dispersion's lines are in the reciprocal axes of the conventional cell, and run from Γ up to the wave that doubles the primitive cell. A point with * is interpolated, which is least sure for the lowest branches, and can make a real mode imaginary. At ζ = 0 the longitudinal modes have their shift for that direction.", "Wavevectors q are in the reciprocal axes of the conventional cell.", "The vibrations are calculated without spin–orbit coupling, which can shift them with such heavy atoms.", "The remaining notes are on the crystal's structure and ground state.", "The measured crystal that matches it was made under high pressure, and may be only metastable at normal pressure.", "In our tests on oxides of divalent Mn or Ni, the gap in r²SCAN with a U was mostly too narrow, by up to 1.8 eV.", "r²SCAN+U can choose the wrong magnetic order, or give one to a crystal that really has none."], "values": {"has_imaginary_modes": false, "highest_frequency_cm-1": 582, "optical_frequencies_at_gamma_cm-1": [73, 78, 86, 90, 102, 110, 131, 134, 140, 141, 150, 165, 170, 180, 185, 192, 221, 235, 242, 255, 261, 262, 277, 283, 290, 300, 302, 305, 321, 328, 328, 338, 348, 358, 369, 372, 380, 381, 388, 405, 418, 422, 438, 443, 454, 473, 488, 497, 500, 514, 515, 525, 530, 539, 540, 557, 559], "highest_longitudinal_frequency_at_gamma_cm-1": 576, "frequencies_at_zone_boundary_cm-1": {"q = (0, 1/2, 1/2)": [51, 67, 75, 77, 87, 87, 90, 101, 103, 126, 127, 134, 142, 176, 177, 182, 195, 197, 201, 212, 213, 222, 244, 250, 250, 264, 267, 271, 291, 300, 318, 327, 328, 341, 349, 354, 367, 369, 370, 384, 398, 415, 418, 419, 434, 442, 458, 461, 471, 488, 491, 493, 506, 519, 525, 531, 542, 557, 563, 581], "q = (0, 0, 1/2)": [56, 56, 57, 59, 73, 76, 93, 100, 118, 118, 131, 135, 152, 162, 170, 170, 184, 194, 203, 210, 227, 246, 252, 258, 272, 276, 288, 293, 297, 306, 314, 321, 335, 337, 344, 344, 354, 366, 375, 379, 398, 403, 403, 421, 434, 443, 444, 467, 484, 491, 499, 503, 512, 521, 525, 532, 542, 546, 561, 566], "q = (1/2, 1/2, 1/2)": [58, 70, 76, 76, 78, 84, 99, 106, 108, 118, 127, 131, 140, 148, 174, 184, 192, 192, 208, 211, 219, 225, 233, 240, 245, 261, 266, 286, 291, 307, 315, 328, 332, 332, 352, 352, 369, 370, 382, 393, 406, 409, 421, 431, 435, 438, 447, 452, 460, 470, 495, 496, 508, 515, 525, 526, 551, 552, 566, 582], "q = (1/2, 0, 1/2)": [61, 75, 78, 80, 83, 94, 99, 104, 110, 118, 120, 123, 150, 158, 175, 184, 191, 195, 203, 208, 214, 226, 236, 245, 248, 267, 280, 288, 289, 305, 311, 316, 334, 334, 350, 358, 359, 372, 376, 381, 392, 396, 407, 418, 424, 430, 457, 462, 464, 478, 502, 508, 512, 523, 533, 534, 544, 554, 569, 573], "q = (1/2, 0, 0)": [63, 68, 71, 74, 81, 88, 95, 105, 115, 120, 129, 135, 146, 158, 171, 174, 180, 192, 204, 217, 226, 232, 239, 243, 257, 264, 280, 287, 289, 299, 310, 323, 327, 334, 347, 348, 358, 366, 379, 389, 396, 400, 411, 418, 426, 430, 456, 463, 469, 471, 497, 501, 514, 526, 530, 541, 545, 554, 559, 575], "q = (0, 1/2, 0)": [64, 65, 67, 73, 79, 96, 96, 102, 117, 120, 128, 130, 141, 165, 166, 177, 183, 197, 214, 220, 225, 226, 232, 238, 258, 258, 276, 278, 297, 298, 319, 323, 330, 336, 345, 350, 369, 376, 380, 386, 389, 405, 413, 414, 438, 447, 452, 465, 478, 483, 493, 497, 513, 515, 526, 532, 547, 551, 561, 578], "q = (1/2, 1/2, 0)": [64, 70, 72, 79, 82, 88, 95, 95, 114, 119, 133, 136, 143, 146, 164, 169, 184, 198, 205, 209, 217, 220, 234, 245, 248, 258, 274, 289, 302, 308, 309, 319, 327, 333, 344, 354, 362, 380, 393, 403, 408, 418, 418, 420, 424, 442, 443, 455, 460, 464, 497, 499, 510, 512, 527, 532, 552, 559, 561, 573]}, "dispersion_cm-1": {"(ζ, 0, 0)": {"ζ = 0": [0, 0, 0, 73, 78, 86, 93, 102, 110, 134, 134, 140, 141, 150, 165, 180, 185, 187, 193, 221, 235, 246, 255, 261, 262, 281, 283, 299, 302, 302, 305, 328, 328, 334, 338, 348, 362, 370, 372, 380, 388, 391, 407, 418, 430, 443, 453, 473, 483, 488, 497, 502, 514, 520, 529, 530, 539, 541, 557, 565], "ζ = 1/4*": [36, 42, 72, 75, 79, 86, 95, 101, 111, 122, 125, 137, 145, 152, 170, 179, 182, 194, 194, 220, 234, 241, 247, 249, 262, 269, 283, 294, 296, 309, 313, 317, 326, 332, 344, 351, 358, 368, 376, 379, 388, 395, 411, 418, 431, 438, 456, 462, 474, 480, 498, 502, 514, 522, 530, 539, 542, 548, 558, 571], "ζ = 1/2": [63, 68, 71, 74, 81, 88, 95, 105, 115, 120, 129, 135, 146, 158, 171, 174, 180, 192, 204, 217, 226, 232, 239, 243, 257, 264, 280, 287, 289, 299, 310, 323, 327, 334, 347, 348, 358, 366, 379, 389, 396, 400, 411, 418, 426, 430, 456, 463, 469, 471, 497, 501, 514, 526, 530, 541, 545, 554, 559, 575]}, "(0, ζ, 0)": {"ζ = 0": [0, 0, 0, 73, 78, 86, 92, 103, 110, 134, 134, 141, 147, 150, 166, 171, 180, 186, 203, 221, 235, 244, 255, 261, 263, 277, 283, 293, 302, 304, 305, 321, 328, 338, 348, 348, 358, 372, 373, 380, 388, 391, 413, 418, 425, 443, 452, 463, 475, 488, 497, 501, 514, 525, 530, 539, 539, 543, 557, 571], "ζ = 1/4*": [37, 41, 67, 73, 81, 89, 91, 102, 108, 123, 133, 138, 143, 156, 168, 175, 181, 192, 202, 223, 230, 237, 244, 250, 259, 266, 284, 290, 295, 302, 315, 321, 324, 336, 344, 354, 362, 372, 380, 383, 386, 399, 411, 418, 430, 448, 455, 463, 472, 486, 493, 501, 515, 519, 524, 536, 545, 548, 558, 575], "ζ = 1/2": [64, 65, 67, 73, 79, 96, 96, 102, 117, 120, 128, 130, 141, 165, 166, 177, 183, 197, 214, 220, 225, 226, 232, 238, 258, 258, 276, 278, 297, 298, 319, 323, 330, 336, 345, 350, 369, 376, 380, 386, 389, 405, 413, 414, 438, 447, 452, 465, 478, 483, 493, 497, 513, 515, 526, 532, 547, 551, 561, 578]}, "(0, 0, ζ)": {"ζ = 0": [0, 0, 0, 74, 78, 86, 92, 102, 110, 134, 140, 141, 150, 158, 165, 170, 185, 188, 192, 221, 237, 253, 255, 261, 262, 283, 283, 300, 302, 302, 305, 321, 328, 336, 338, 348, 359, 371, 372, 380, 388, 391, 418, 422, 433, 443, 447, 464, 480, 488, 497, 507, 514, 521, 530, 532, 539, 543, 557, 563], "ζ = 1/4*": [30, 32, 45, 72, 74, 81, 94, 99, 114, 127, 133, 139, 150, 162, 168, 170, 185, 191, 196, 216, 233, 248, 252, 260, 268, 280, 287, 294, 299, 305, 313, 317, 330, 336, 340, 350, 356, 367, 374, 379, 390, 397, 412, 425, 432, 442, 446, 465, 483, 489, 497, 506, 512, 521, 525, 533, 541, 545, 559, 564], "ζ = 1/2": [56, 56, 57, 59, 73, 76, 93, 100, 118, 118, 131, 135, 152, 162, 170, 170, 184, 194, 203, 210, 227, 246, 252, 258, 272, 276, 288, 293, 297, 306, 314, 321, 335, 337, 344, 344, 354, 366, 375, 379, 398, 403, 403, 421, 434, 443, 444, 467, 484, 491, 499, 503, 512, 521, 525, 532, 542, 546, 561, 566]}}, "density_of_states": {"bin_width_cm-1": 40, "percent_of_modes": [0, 7, 8, 7, 8, 7, 7, 8, 8, 8, 7, 7, 7, 8, 3]}, "mean_frequency_cm-1": 306, "mean_frequency_by_element_cm-1": {"Bi": 123, "Ni": 222, "O": 395}, "debye_temperature_of_the_mean_frequency_K": 587, "widest_gap_cm-1": 0, "zero_point_energy_meV_per_atom": 56.9, "vibrational_free_energy_meV_per_atom": {"50 K": 57, "100 K": 55, "200 K": 44, "298 K": 25, "600 K": -70, "1000 K": -254}, "vibrational_entropy_J_per_K_mol_atoms": {"50 K": 1.8, "100 K": 5.9, "200 K": 14.6, "298 K": 22.1, "600 K": 37.6, "1000 K": 49.9}, "isochoric_heat_capacity_J_per_K_mol_atoms": {"50 K": 3.6, "100 K": 8.8, "200 K": 16.6, "298 K": 20.3, "600 K": 23.6, "1000 K": 24.4}, "isochoric_specific_heat_at_298_K_J_per_g_K": 0.322, "mean_on_site_force_constant_N_per_m": {"Bi": 273, "Ni": 196, "O": 160}, "rms_displacement_along_one_axis_at_298_K_Å": {"Bi": 0.069, "Ni": 0.07, "O": 0.08}, "rms_displacement_along_one_axis_at_0_K_Å": {"Bi": 0.029, "Ni": 0.039, "O": 0.056}, "rms_displacement_by_axis_at_298_K_Å": {"Bi": {"a": 0.067, "b": 0.068, "c": 0.073}, "Ni": {"a": 0.068, "b": 0.074, "c": 0.07}, "O": {"a": 0.078, "b": 0.08, "c": 0.081}}}, "structure": {"cell": {"a": 5.403, "b": 5.666, "c": 7.734, "alpha": 87.88, "beta": 90.04, "gamma": 88.29}, "sites": [["Bi", "2i", 0.0086, 0.4451, 0.2311], ["Bi", "2i", 0.4891, 0.9406, 0.2773], ["Ni", "1a", 0, 0, 0], ["Ni", "1b", 0, 0, 0.5], ["Ni", "1e", 0.5, 0.5, 0], ["Ni", "1h", 0.5, 0.5, 0.5], ["O", "2i", 0.1434, 0.9651, 0.7494], ["O", "2i", 0.1659, 0.672, 0.0306], ["O", "2i", 0.2151, 0.7301, 0.4128], ["O", "2i", 0.3169, 0.1658, 0.0859], ["O", "2i", 0.3281, 0.1874, 0.4565], ["O", "2i", 0.3933, 0.4219, 0.7589]], "relaxed_in": "r²SCAN+U (U = 2.4 eV on Ni)", "starting_structure": "a measured one from the Crystallography Open Database"}, "ground_state": {"method": "r²SCAN+U", "program": "dft", "energy_above_hull_meV_per_atom": 26, "magnetic_order": "ferrimagnetic"}, "notes_on_the_results": {"notes": ["The zone's boundary is listed only where a wave doubles the cell. The softest mode there has 86% of its kinetic energy on Bi. Bi moves furthest.", "The spectrum has no gap wider than 6 cm⁻¹.", "The remaining notes are on the crystal's structure and ground state.", "Its opposed Ni moments are equal, as in an antiferromagnet, and it counts as ferrimagnetic only because no symmetry relates their sites."]}, "run_times": {"this_property": ["r²SCAN+U single point, 289 runs (spin-polarised): from 79 s (20 atoms, 256 k-points) to 11 min (40 atoms, 128 k-points) on 16 vCPUs, summing to 21 h.", "PBEsol+U single point (20 atoms, 36 k-points, spin-polarised): 42 s on 4 vCPUs (AMD EPYC).", "PBEsol+U single point, 2 runs (20 atoms, spin-polarised): 23 s (168 k-points) and 45 s (192 k-points) on 16 vCPUs.", "PBEsol+U relaxation (20 atoms, 80 k-points, spin-polarised, 7 steps): 33 s on 16 vCPUs (AMD EPYC).", "PBEsol+U single point with band energies, 3 runs (20 atoms, 168 k-points, spin-polarised): from 27 s (bands at 91 k-points) to 46 s (bands at 278 k-points) on 16 vCPUs (AMD EPYC), summing to 1.7 min.", "PBEsol+U DFPT permittivity and Born charges with their ground state (20 atoms, 96 k-points, 800-point k-mesh for the field's response in a reduced basis, spin-polarised): 8.8 min on 32 vCPUs (Intel Xeon).", "phonopy, phonon spectrum and thermal properties from given force constants (20 atoms): 9 s on 4 vCPUs (AMD EPYC).", "phonopy, phonon density of states from given force constants (20 atoms): 4 s on 4 vCPUs (AMD EPYC).", "phonopy, phonon dispersion from given force constants (20 atoms): 2 s on 4 vCPUs (AMD EPYC).", "Together these used 335 vCPU-hours."]}}